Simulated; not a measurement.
{"formula": "TiMnNiAl", "space_group": "F-43m", "property": "magnetic ground state among collinear orders", "method": {"name": "r²SCAN", "program": "dft", "known_error": "On metals of V to Ni other than oxides and halides in our tests, it told rightly whether a magnet has a net moment or is an antiferromagnet in 82 of 96, made strong magnets' net moments 14% too large on average, and gave moments to 13 of 22 that have no magnetic order. Its competing phases and elements may have used any of our builds. Put on one zero, their energies agreed within 0.13 meV per atom in nine of ten, but about one magnetic run in fifty ended in another state."}, "caution": "Some of these results are doubtful; see the notes after them.", "values": {"magnetic_order": "none", "kind_of_order_is_decided_in_this_method": true, "net_moment_μB_per_formula_unit": 0.0}, "structure": {"cell": {"a": 5.836}, "sites": [["Ti", "4a", 0, 0, 0], ["Mn", "4c", 0.25, 0.25, 0.25], ["Ni", "4d", 0.75, 0.75, 0.75], ["Al", "4b", 0.5, 0.5, 0.5]], "relaxed_in": "r²SCAN", "starting_structure": "a calculated one from the Open Quantum Materials Database"}, "ground_state": {"method": "r²SCAN", "program": "dft", "energy_above_hull_meV_per_atom": 78}, "notes_on_the_results": {"notes": ["No lower state came from starting with parallel or opposed spins.", "The ground state's bands, in r²SCAN, touch or overlap only slightly, and that functional can close a real gap."]}}